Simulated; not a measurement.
{"material": "amorphous Al₆₅Si₃₅ oxynitride with 48% N", "nominal_atomic_percent": {"Al": 27.65, "N": 27.58, "O": 29.88, "Si": 14.89}, "how_its_cells_were_made": "The learned potential PET-MAD-S 1.6 cooled 6 melts of about 101 atoms (starting temperature 3800 to 4200 K) at 83 to 91 K/ps, with its pressure corrected to DFT's, to 45% of their starting temperature, and then to 300 K in a few ps. VASP, in r²SCAN+rVV10 without spin, then relaxed each glass's atoms and volume at 0 K. Springs kept the hot anions from pairing. So fast a quench leaves more disorder than a real glass has, and the composition may really crystallise or unmix.", "cells": 6, "density": {"method": "The volume that VASP's r²SCAN+rVV10 gave after the learned potential's quench.", "known_error": "It was 4% from the measured density (root mean square) in 45 oxide glasses and dense films.", "g_per_cm3": 3.05}, "thermal_conductivity": {"method": "Calculated by the harmonic theory of Allen and Feldman, in r²SCAN+rVV10 without spin, by our plane-wave PAW DFT code. That relaxed each cell's atoms again at its volume, to 0.003 eV/Å, and found its force constants by perturbation theory, at 500 eV and Γ. They were interpolated to 4×4×4 wavevectors, with the long-ranged forces of the Born charges. A mode's diffusivity sums its couplings to the others by the heat flux, and we gave that sum's delta function a Gaussian's standard deviation of 1.6 meV, which is four spacings of the lower half of the modes. The modes have Bose–Einstein statistics, and the structure is frozen at every temperature. Anharmonicity, the long free paths of sound waves, any electrons' heat and a film's interfaces are left out.", "known_error": "It usually reads low, and it failed its check on films. For about 55 bulk oxide glasses at room temperature, it gave a median 0.8 of the measured value, and 0.65 to 1.1 for eight in ten. About a quarter of those were measured as diffusivities, which we multiplied by our own heat capacities. For 19 oxide and nitride films the median was 0.8 too, but that range was 0.5 to 1.6, and it predicted the changes between one laboratory's films no better than assuming none. In–Zn and In–Ga–Zn oxides read 0.45 to 0.75, and no oxide of Hf or Zr could be checked. Other temperatures are nearly unchecked, and the cold values can be much lower still, as Si₃N₄'s was at 100 K.", "numerical_tests": "In tests on three to fourteen oxide cells each, other k-points, a higher cutoff or HSE06 moved the value at 300 K by under 2%. Twice the atoms moved Al₂O₃'s by 2%, and SiO₂'s by −1 ± 8%. VASP's force constants, with our own sum, agreed within 3% in two cells.", "cautions": ["Some of these results are doubtful; see the notes after them."], "at_300_k_w_per_m_k": 1.42, "its_standard_error_over_the_cells": 0.03, "by_cell_at_300_k_w_per_m_k": {"1": 1.38, "2": 1.54, "3": 1.4, "4": 1.5, "5": 1.36, "6": 1.36}, "thermal_diffusivity_at_300_k_mm2_per_s": 0.623, "by_temperature_w_per_m_k": {"100 K": 0.533, "150 K": 0.855, "200 K": 1.1, "250 K": 1.29, "300 K": 1.42, "400 K": 1.6, "500 K": 1.71, "600 K": 1.77}, "notes_on_the_results": {"cautions": ["In every cell, halving or doubling the Gaussian changes the value at 100 K by 12 to 14%."]}}, "minimum_thermal_conductivity": {"method": "Cahill and Pohl's formula, for comparison, with the speeds of sound from Voigt's averages of VASP's r²SCAN+rVV10 elastic constants. For those a learned potential proposed how the ions follow a strain.", "known_error": "For about 75 oxides and nitrides, the value at 300 K was a median 1.0 times the measured one, and 0.7 to 1.6 for eight in ten. Such cells' Young's moduli average about a fifth under the measured ones, so the speeds are probably a tenth low.", "longitudinal_and_transverse_speeds_km_per_s": [8.98, 5.02], "at_300_k_w_per_m_k": 1.5, "at_high_temperature_w_per_m_k": 2.1}, "thermodynamics": {"method": "Our harmonic sums over the same r²SCAN+rVV10 modes of our DFT code, at constant volume.", "known_error": "They weren't checked against measurements. They leave out anharmonicity, expansion, the glass transition and the configurational entropy.", "heat_capacity_j_per_g_k": {"100 K": 0.2, "150 K": 0.365, "200 K": 0.516, "250 K": 0.643, "300 K": 0.747, "400 K": 0.897, "500 K": 0.991, "600 K": 1.05}, "vibrational_entropy_at_300_k_j_per_k_and_mole_of_atoms": 12.0, "zero_point_energy_mev_per_atom": 98.8}, "vibrations": {"method": "Our sums over the same harmonic r²SCAN+rVV10 modes and Allen–Feldman diffusivities of our DFT code, with the cells pooled. A participation ratio is 1 where all atoms share a mode's energy equally.", "known_error": "They weren't checked against measurements. In four cells of various glasses, VASP's wavenumbers agreed within about 5 cm⁻¹ (root mean square). So small a cell describes the lowest band poorly, and overstates a localised mode's participation ratio.", "columns": ["per cent of the modes", "their mean diffusivity in mm²/s", "per cent of the conductivity at 300 K", "their mean participation ratio at Γ", "per cent of the infrared intensity at Γ, by the Born charges of every cell"], "by_wavenumber_per_cm": {"0 to 100": [1.5, 1.951, 7.9, 0.23, 0.2], "100 to 200": [9.1, 0.874, 20.1, 0.45, 1.7], "200 to 300": [13.7, 0.732, 23.5, 0.47, 3.0], "300 to 400": [14.1, 0.657, 19.5, 0.47, 5.9], "400 to 500": [11.8, 0.566, 12.2, 0.48, 8.1], "500 to 600": [11.2, 0.457, 7.8, 0.43, 11.5], "600 to 700": [10.1, 0.336, 4.3, 0.37, 14.1], "700 to 800": [8.4, 0.236, 2.0, 0.26, 19.0], "800 to 900": [7.9, 0.231, 1.4, 0.21, 16.7], "900 to 1000": [6.3, 0.244, 0.9, 0.18, 10.1], "1000 to 1100": [4.3, 0.206, 0.4, 0.1, 6.8], "1100 to 1200": [1.5, 0.162, 0.1, 0.06, 2.6], "1200 to 1300": [0.1, 0.118, 0.0, 0.03, 0.2]}}, "dielectric_response": {"method": "Perturbation theory in r²SCAN+rVV10 by our DFT code, on a shifted 2×2×2 mesh, with the ions' part from the harmonic modes at Γ. One soft mode can dominate that part in a cell, so these are medians over every cell.", "known_error": "These weren't themselves checked against measurements. In 356 oxide cells both constants were a median 2% above those of a method in VASP, whose static constant erred by about 25% against measured oxides. That one was 1.6 to 1.8 times too high for five of nine films with much La or Zr, and only 0.4 to 0.6 of the four highest measured constants, those of Nb₂O₅, SrTa₂O₆, LaLuO₃ and a bismuth borate.", "electronic_dielectric_constant": 3.41, "static_dielectric_constant": 9.55, "mean_born_charges_e": {"Al": 2.77, "N": -2.3, "O": -1.99, "Si": 3.11}}, "run_times": ["r²SCAN+rVV10 relaxation, perturbation theory with a field and Allen–Feldman sums in our DFT code, 6 runs (99 to 101 atoms): 269 to 400 s each on 16 vCPUs (AMD EPYC)."]}